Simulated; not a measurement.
{"formula": "RbTl2MoF6", "space_group": "P2_1/c", "property": "band gap", "method": {"name": "HSE06, without phonons or spin–orbit coupling", "program": "dft", "known_error": "In our one test on a magnet of a 4d or 5d metal HSE06's gap was about 2 eV wider than the measured one, and in 44 magnetic insulators of 3d metals it missed by 0.7 eV on average."}, "notes": ["The least direct gap is taken within one spin.", "Spin–orbit coupling, which is left out, may narrow this gap.", "In our tests on 202 insulators with thallium, it took 0.15 eV off the gap in the median, and up to 1.0.", "Excitations within a partly filled d shell can absorb light far below this gap.", "An atomic sphere holds only a third to three quarters of a 4d or 5d ion's spin.", "Coordinates of k are in the reciprocal axes of the conventional cell.", "The remaining notes are on the crystal's structure and ground state.", "The gap in r²SCAN+U may be too narrow, but a U on Mo or W can also open a gap in a crystal that is really a metal.", "r²SCAN+U can choose the wrong magnetic order, or give one to a crystal that really has none."], "caution": "The crystal's structure or ground state is in some doubt; see the notes after the results.", "structure": {"cell": {"a": 6.123, "b": 6.944, "c": 11.09, "beta": 123.69}, "sites": [["Rb", "2a", 0, 0, 0], ["Tl", "4e", 0.222, 0.0425, 0.7336], ["Mo", "2d", 0.5, 0, 0.5], ["F", "4e", 0.1987, 0.1513, 0.4908], ["F", "4e", 0.2471, 0.7333, 0.925], ["F", "4e", 0.3656, 0.0748, 0.2889]], "relaxed_in": "r²SCAN+U (U = 2.7 eV on Mo)", "starting_structure": "a calculated one from the Alexandria database"}, "values": {"band_gap_eV": 3.06, "gap_type": "indirect", "valence_top_at": "zone-boundary point k = (0, 0.5, 0.5)", "conduction_bottom_at": "Γ", "least_direct_gap_eV": 3.09, "least_direct_gap_at": "Γ", "band_gap_with_spin_orbit_eV": null, "sizes_of_the_largest_moments_within_atomic_spheres_μB": {"Mo": 1.76}}, "ground_state": {"method": "r²SCAN+U", "program": "dft", "energy_above_hull_meV_per_atom": 0, "band_gap_eV": 3.09, "band_gap_with_spin_orbit_eV": 2.9, "magnetic_order": "ferromagnetic", "kind_of_order_is_decided_in_this_method": false}, "notes_on_the_results": {"notes": ["Both edges belong to the majority spin.", "HSE06 with spin–orbit coupling isn't set up here for magnets. The change that the coupling makes in r²SCAN+U would leave a gap of 2.87 eV, but what it does to this partly filled shell there needn't hold in HSE06.", "The remaining notes are on the crystal's structure and ground state.", "The magnetic order is undecided, since the lowest states are too close to rank with confidence.", "The gap depends on the order: in r²SCAN+U and on the same k-points, another state, with opposed spins and no net moment, has a gap that is 0.07 eV wider."]}, "run_times": {"this_property": ["HSE06 single point with band energies (20 atoms, 18 k-points, bands at 6 k-points, spin-polarised): 56 s on 16 vCPUs (Intel Xeon).", "PBEsol+U single point (20 atoms, 8 k-points, spin-polarised): 15 s on 4 vCPUs (Intel Xeon).", "HSE06 single point (20 atoms, 18 k-points, spin-polarised): 46 s on 16 vCPUs (Intel Xeon).", "Together these used 28 vCPU-minutes."]}}